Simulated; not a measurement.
{"material": "amorphous Ge₂₆Te₅₆Se₁₈", "family": "selector and phase-change alloys", "design": {"base": "Te", "second": "Se", "second_percent": 18, "third": "Ge", "third_percent": 26, "fourth": null, "fourth_percent": 0}, "nominal_atomic_percent": {"Ge": 26.0, "Se": 18.0, "Te": 56.0}, "method": "One cell of this glass, which learned potentials quenched from the melt and DFT then relaxed. One cell's values scatter about the glass's. The melts were cooled under a load, which was chosen to bring six trial glasses near their measured densities. So fast a quench leaves more disorder than a real glass has, and the composition may really crystallise or unmix. VASP then calculated the cells in r²SCAN+rVV10 at one k-point, without spin. A cell counts as relaxed if no force is over 0.15 eV/Å. A learned potential proposes how the ions follow a strain or a field, and directions in which it slides are pinned. That can leave one cell's modulus a fifth too high. The moduli are Voigt's averages, an upper bound. Neighbours are counted within 0.4 Å of the sum of their covalent radii but not across four-membered rings, and their means are over the atoms. The mean bond length averages each kind of bond's median. The formation energy is from the elements' crystals and molecules, whose runs had their own cutoff and k-meshes, with no correction. The electrons' responses are plain r²SCAN's. The spectrum is of independent electrons on a finer mesh, with the empty bands raised by HSE06's shift. Tauc's line is fitted where α is 100,000 to 400,000 per cm. The index is at 1550 nm, from that spectrum alone. The index leaves out the defects' absorption, below the Tauc gap or under 0.25 eV in r²SCAN. A nearly gapless cell's index can be a fifth from the others'.", "check_against_measurements": {"summary": "Against measurements on chalcogenide films and glasses, this method's mean error, and its root-mean-square error in a change, were: density 3% low and 4% (32 cases, and 1 with no value); Young's modulus 14% low and 20% (32 cases); index 7% high and 11% (18 cases); dielectric constant κ 4% high and 24% (8 cases, and 2 with no value); Tauc gap 22% low and 29% (27 cases). Over amorphous materials of all sorts, they were 1% high and 2% for 50 bond lengths, and 1% high and 13% for 53 coordination numbers. Between like materials the Tauc gap did no better than predicting no change. There were too few cases to judge dielectric constant κ. No formation energy or thermal conductivity was compared.", "properties": {"density": {"bar": "met", "least_change_taken_as_resolved": "10%"}, "Young's modulus": {"bar": "missed, with an error in a change of 20%, against a bar of 13% and 44% for predicting no change", "least_change_taken_as_resolved": "22%"}, "refractive index": {"bar": "missed, with an error in a change of 11%, against a bar of 3.5% and 22% for predicting no change", "least_change_taken_as_resolved": "13%"}, "mean bond length": {"bar": "missed, with an error in a change of 2.7% among films, against a bar of 2% and 22% for predicting no change", "least_change_taken_as_resolved": "4%"}, "mean coordination number": {"bar": "missed, with an error in a change of 13% (15% among films), against a bar of 10% and 69% for predicting no change", "least_change_taken_as_resolved": "17%"}}, "failed": {"Tauc gap, between like materials": "an error in a change of 29%, against a bar of 9% and 24% for predicting no change"}}, "atoms_in_the_cell": {"Ge": 26, "Se": 18, "Te": 56}, "density_g_per_cm3": 5.186, "youngs_modulus_gpa": 19.069, "mean_coordination": 2.58, "mean_bond_length_angstrom": 2.615, "formation_energy_ev_per_atom": -0.004, "bulk_modulus_gpa": 15.733, "shear_modulus_gpa": 7.345, "failures": [], "structure_from_the_learned_potential": {"cubic_cell_side_angstrom": 14.932, "positions_angstrom": {"Ge": [[9.009, 1.892, 2.726], [3.714, 2.273, 12.348], [3.898, 10.743, 14.524], [1.056, 4.81, 12.351], [2.756, 2.597, 1.216], [11.289, 3.244, 0.989], [8.446, 5.234, 1.526], [1.563, 9.601, 2.586], [10.949, 8.698, 11.404], [6.035, 14.852, 0.226], [9.902, 10.325, 3.588], [1.325, 7.506, 4.972], [13.778, 11.415, 0.925], [5.804, 8.268, 8.843], [12.883, 3.223, 12.476], [13.852, 1.814, 6.164], [13.82, 3.788, 0.865], [1.079, 13.783, 6.67], [11.835, 7.089, 8.283], [9.373, 8.63, 14.816], [7.852, 7.303, 5.554], [4.146, 7.966, 11.726], [7.492, 10.939, 6.609], [13.981, 5.486, 6.636], [12.485, 6.713, 14.214], [6.677, 3.751, 5.416]], "Se": [[2.143, 3.101, 10.845], [9.396, 11.846, 5.407], [0.277, 0.245, 4.949], [13.051, 8.089, 12.368], [7.574, 1.611, 4.807], [11.22, 4.625, 13.671], [10.63, 5.135, 2.406], [14.61, 2.473, 13.92], [2.67, 7.511, 2.999], [0.023, 9.342, 0.808], [11.652, 5.147, 6.892], [8.477, 5.031, 6.225], [14.3, 6.265, 4.431], [0.368, 3.537, 7.024], [9.346, 9.827, 12.753], [14.499, 6.047, 0.28], [11.511, 8.281, 0.822], [7.471, 3.129, 1.244]], "Te": [[4.707, 14.11, 5.834], [8.611, 0.78, 9.076], [12.472, 0.977, 8.168], [7.872, 12.034, 10.485], [11.719, 14.655, 3.783], [5.795, 6.297, 10.532], [1.675, 7.366, 11.398], [3.353, 4.961, 0.239], [10.048, 6.612, 10.155], [12.727, 11.742, 13.483], [1.848, 11.27, 13.076], [2.731, 12.061, 5.608], [10.009, 0.087, 14.362], [6.909, 6.907, 2.891], [0.635, 3.043, 2.64], [10.073, 1.426, 6.712], [13.844, 14.211, 13.094], [0.415, 9.986, 4.93], [4.524, 10.078, 10.196], [10.404, 7.938, 4.589], [2.526, 0.298, 8.287], [7.52, 0.725, 12.996], [5.274, 4.026, 13.474], [5.27, 0.794, 10.93], [4.959, 2.982, 7.218], [6.158, 12.932, 3.756], [5.057, 7.466, 6.435], [8.26, 8.951, 8.194], [10.28, 13.086, 9.732], [4.197, 1.329, 3.003], [5.086, 4.991, 3.72], [14.089, 12.382, 7.745], [8.192, 10.269, 1.557], [8.411, 14.343, 1.669], [1.036, 14.395, 10.611], [2.755, 0.751, 14.295], [4.914, 8.364, 14.242], [9.563, 2.873, 10.596], [12.96, 14.893, 1.312], [0.341, 13.361, 1.777], [14.495, 7.306, 8.462], [8.223, 6.41, 14.133], [3.107, 2.819, 5.169], [3.637, 13.343, 12.029], [12.024, 2.501, 4.38], [11.939, 10.526, 9.824], [2.428, 6.65, 7.179], [11.523, 1.082, 11.783], [5.766, 10.336, 4.75], [0.823, 11.738, 9.804], [13.835, 4.611, 10.608], [6.481, 12.837, 8.16], [11.296, 9.352, 7.032], [5.855, 12.403, 13.774], [3.37, 11.406, 2.095], [12.225, 11.481, 3.16]]}}, "structure_relaxed_by_dft": {"cubic_cell_side_angstrom": 14.959, "positions_angstrom": {"Ge": [[9.043, 1.799, 2.703], [3.85, 2.284, 12.292], [3.82, 10.881, 14.556], [1.177, 4.763, 12.317], [2.978, 2.614, 1.312], [11.45, 3.194, 0.909], [8.391, 5.147, 1.447], [1.521, 9.632, 2.515], [10.978, 8.688, 11.44], [5.675, 14.871, 0.58], [9.974, 10.313, 3.568], [1.318, 7.375, 4.83], [13.658, 11.427, 0.951], [5.806, 8.463, 8.84], [12.972, 3.18, 12.458], [14.012, 1.77, 6.205], [13.96, 3.804, 0.848], [1.062, 13.699, 6.609], [11.918, 7.073, 8.314], [9.446, 8.517, 14.855], [7.776, 7.376, 5.624], [4.112, 8.087, 11.744], [7.569, 10.987, 6.59], [13.996, 5.445, 6.569], [12.596, 6.683, 14.192], [6.755, 3.769, 5.534]], "Se": [[2.21, 2.892, 10.782], [9.441, 11.894, 5.317], [0.321, 0.191, 4.901], [13.104, 8.109, 12.372], [7.71, 1.647, 4.898], [11.319, 4.605, 13.703], [10.524, 4.941, 2.424], [14.657, 2.413, 13.945], [2.655, 7.529, 2.851], [0.014, 9.428, 0.688], [11.672, 5.136, 6.902], [8.462, 5.152, 6.405], [14.297, 6.15, 4.319], [0.46, 3.557, 6.979], [9.384, 9.785, 12.834], [14.64, 6.036, 0.196], [11.561, 8.124, 0.855], [7.231, 3.073, 1.381]], "Te": [[4.631, 14.129, 5.928], [8.709, 0.765, 8.966], [12.615, 1.115, 8.271], [7.929, 12.125, 10.508], [11.694, 14.867, 3.828], [5.868, 6.511, 10.566], [1.704, 7.346, 11.295], [3.478, 5.02, 0.356], [10.129, 6.582, 10.176], [12.472, 11.789, 13.581], [1.814, 11.478, 13.023], [2.766, 11.982, 5.632], [9.49, 14.884, 14.292], [6.931, 6.805, 2.902], [0.751, 2.99, 2.613], [10.24, 1.518, 6.683], [13.732, 14.152, 13.061], [0.428, 9.867, 4.898], [4.491, 10.222, 10.233], [10.357, 7.949, 4.66], [2.364, 0.286, 8.266], [7.24, 1.538, 13.689], [5.188, 4.31, 13.299], [5.75, 0.821, 11.225], [5.09, 2.905, 7.346], [6.187, 13.041, 3.857], [5.0, 7.623, 6.474], [8.325, 9.007, 8.179], [10.284, 13.265, 9.664], [4.212, 1.177, 3.173], [5.102, 4.912, 3.841], [14.033, 12.36, 7.597], [8.237, 10.142, 1.557], [8.345, 14.185, 1.796], [0.939, 14.282, 10.586], [3.002, 0.791, 14.345], [4.909, 8.543, 14.258], [9.545, 2.877, 10.553], [12.789, 14.909, 1.258], [0.163, 13.443, 1.688], [14.602, 7.327, 8.305], [8.2, 6.36, 14.087], [3.168, 2.761, 5.359], [3.591, 13.48, 11.954], [12.292, 2.582, 4.398], [11.952, 10.489, 9.852], [2.411, 6.501, 7.042], [11.531, 1.079, 11.792], [5.866, 10.367, 4.699], [0.667, 11.649, 9.718], [13.964, 4.635, 10.634], [6.49, 12.83, 8.166], [11.296, 9.345, 7.075], [5.742, 12.606, 13.823], [3.304, 11.491, 2.097], [12.298, 11.48, 3.265]]}}, "run_times": ["melt and quench on a learned NEP in LAMMPS, and an anneal on PET-MAD-S 1.6, 6 runs (100 atoms): 865 to 979 s each on 4 vCPUs (AMD EPYC, Intel Xeon).", "r²SCAN+rVV10 relaxation in VASP, 6 runs (100 atoms): 623 to 1,813 s each on 16 vCPUs (AMD EPYC, Intel Xeon).", "r²SCAN response to a field in VASP, with no result, 2 runs: 122 to 12,074 s each on 16 vCPUs (AMD EPYC).", "r²SCAN+rVV10 elastic constants in VASP, 6 runs (100 atoms): 952 to 4,220 s each on 16 vCPUs (AMD EPYC).", "HSE06 levels in VASP, 4 runs (100 atoms): 174 to 310 s each on 16 vCPUs (AMD EPYC, Intel Xeon).", "r²SCAN optical spectrum in VASP, 4 runs (100 atoms): 652 to 901 s each on 16 vCPUs (AMD EPYC, Intel Xeon).", "r²SCAN response to a field in VASP, 2 runs (100 atoms): 3,014 to 3,652 s each on 16 vCPUs (AMD EPYC).", "r²SCAN+rVV10 force constants in VASP, 2 runs (100 atoms): 642 to 811 s each on 16 vCPUs (AMD EPYC)."]}